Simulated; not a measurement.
{"reaction": "[VO(OH)(H₂O)₄]⁺ + H⁺ + e⁻ ⇌ [V(OH)₂(H₂O)₄]⁺", "what": "Reduction of V(IV) with only water's ligands, at a net charge of +1, to V(III), with a proton for each electron", "about": "An equilibrium in water at 25 °C and infinite dilution, of the sort that decides what wet etches, cleans and polishes dissolve and keep in solution. A complex here has one central atom, and is given in its lowest form found, with whatever number of bound waters that has. Ions and ligands are crossed to fill series, so many of these species would really precipitate, polymerise or react further, or form too slowly to be seen, and none of that is considered.", "series": ["Reduction of M(IV) with only water's ligands, at a net charge of +1, to M(III), with a proton for each electron", "Reduction of V(IV) with only water's ligands, at a net charge of q, to V(III), with a proton for each electron"], "method": {"solvent": "There are two models of the water, both inside a continuum. The fuller one gives each solute 12 explicit outer waters, beyond any that are bound to its centre. The other has no outer waters. The continuum has no hydrogen bonds, and hydrates small or highly charged ions too weakly, so without outer waters a reaction that neutralises charge is often too favourable by many powers of ten.", "structures": "The learned potential OrbMol-v2, with a cheap continuum and corrections from DFT, searched the number of bound waters, the donors, the protons' places, the shape and the conformation. The lowest forms were then relaxed in B3LYP-D4 by PySCF, in C-PCM water with SMD's radii, with def2-SVP on H to F, def2-TZVP on heavier atoms (less the main groups' f functions), and diffuse functions on N, chalcogens and halogens. They were ranked by their free energy in ωB97M-V, the main method, less 8 kJ/mol for each bound water, which is our estimate of its gain from outer waters. The lowest was given outer waters, as were any close second and any likely form with one or two more bound waters, which may last only among outer ones. The lowest of those was then taken, by that method and the potential's vibrations, or by DFT's own where those were in doubt. It's used in every method. The model with no outer waters uses the form from which that cluster was begun, which needn't be its own lowest. Except under its clusters, a species is described below as it is with no outer waters.", "outer_waters": "The learned potential searched about 250 arrangements of the outer waters on that form, and B3LYP-D4 relaxed the whole of the likeliest cluster in which the solute keeps its protons and ligands. Its vibrations are from one-sided differences of DFT's forces, less the potential's estimate of their anharmonic error. A solute X has the chemical potential of X(H₂O)₁₂, less that of (H₂O)₁₂ at a twelfth of the liquid's concentration. One minimum so stands for the liquid's many arrangements. Bound waters may come off as it relaxes, which leaves more than 12 outer ones, and those further ones are subtracted at water's own chemical potential. The solute's conformation isn't searched again among the waters, so it may keep an inner hydrogen bond that they would really open. A free ligand, or an ion with only water's ligands, usually has the mean of two or three independent searches. Any CCSD(T) value with outer waters is ωB97M-V's, plus what CCSD(T) changes in the reaction without them, in which each proton is for this counted as H₃O⁺ less H₂O. There is none if a species has another form among the waters.", "free_energies": "All methods share the terms for nuclear motion: a rigid rotor with B3LYP-D4's unscaled harmonic vibrations, from differences of its forces, with Grimme's free-rotor entropy for modes under about 100 cm⁻¹. Small imaginary wavenumbers, which waters' nearly free turns often give, count as real. The terms include the spin's multiplicity and the symmetry number, which for a complex and its clusters is that of its donors on the nearest ideal polyhedron, halved if it's chiral and its ligand isn't. A linear complex has the whole molecule's, if that is larger. Other forms, conformers and orbital degeneracy aren't counted. Solutes are at 1 mol/L, and water is the pure liquid.", "energies": "Final energies are single points by PySCF, in the def2-TZVPD basis with density fitting, in SMD's continuum of water at 25 °C, with SMD18's radii for Br and I and at least 2 Å for each metal. Elements past Kr have def2's scalar-relativistic core potentials, and there is no other relativity, no spin–orbit coupling and no counterpoise correction. The second continuum is C-PCM, with 1.2 times the van der Waals radii (1.32 Å for H, and at least 2.4 Å for metals) and no surface tensions. The values in a vacuum are on the same structures. There most ions with two or more negative charges don't bind their last electrons, which only the basis holds in. Open shells are unrestricted. Several fillings of the centre's open shell were tried where its levels lie close.", "water": "With outer waters, a water molecule's chemical potential is the step from (H₂O)₁₂ to (H₂O)₁₃, by the means of about 16 searches of each. Without them, it's that of one molecule in the continuum, at 55.34 mol/L.", "electrons": "The electron is at the standard hydrogen electrode, with H₂ gas at 1 bar calculated in the same method.", "properties": "Charges, spins and Wiberg's bond orders are of ωB97M-V's orbitals in SMD, in intrinsic atomic orbitals that are built on the free atoms' Hartree–Fock orbitals. The frontier levels are that calculation's too, where the lowest empty one is often a diffuse state, and the dipole is about the centre of mass.", "tests": "Of 464 species that were searched again with twice the starts, 13 came out over 14 kJ/mol lower with outer waters, which is 2.5 powers of ten in a constant, and 13 as much higher. The largest fall was 25 kJ/mol. Of 925 searches of outer waters on ions that had several, 1 ended over 25 kJ/mol above their middle one, or the lower of two. Such a stray is left out, but wouldn't be noticed in a complex with a ligand, which nearly always has only one. In 189 reactions with no outer waters, ωB97M-V/def2-QZVPPD was 2.9 kJ/mol from the main method on average (4.2% of their free energies' mean size). In 189 reactions with no outer waters, ωB97M-V by Psi4 was 0.9 kJ/mol from the main method on average (1.3% of their free energies' mean size).", "runs": "The runs below include those on rival forms, whose warnings needn't apply to the forms that are used."}, "results": [{"model": "with 12 outer waters", "equation": "[VO(OH)(H₂O)₄]⁺ + H⁺ + e⁻ ⇌ [V(OH)₂(H₂O)₄]⁺", "known_error": "Against 76 potentials that were measured, or follow from measured constants, ωB97M-V's values with 12 outer waters were 0.20 V off on average (34% of their mean size), with a mean error of +0.12. The other methods' average misses were: PBE0-D3(BJ) 0.19, r²SCAN-D4 0.31, CCSD(T) 0.08 (on 12). Between like-charged cases that differ only in the ion or the ligand, the 104 changes were off by 35% of their measured mean size, and 96% of the 83 of 0.2 V or more had the right sign. Within one oxidation state, the 46 changes were off by 14% of their measured mean size, and 100% of the 35 of 0.2 V or more had the right sign. The check of ωB97M-V, whose marks were 0.3 V, 50% and 85%, was passed. For the 6 with this case's charges, the mean error was +0.16, with a standard deviation of 0.28. For the 3 with this ion, the mean error was +0.43. For the 47 with only water's ligands, the mean error was +0.14, with a standard deviation of 0.27.", "scatter": "Independent searches of one solute's outer waters scatter by about 6 kJ/mol, which here is a standard deviation of about 0.05 in the value.", "standard potential against the hydrogen electrode, in V": {"ωB97M-V": 0.64, "PBE0-D3(BJ)": 0.54, "r²SCAN-D4": 0.1}, "agreement": "The 3 methods agree in sign, and span 0.54, or 84% of ωB97M-V's value. They share the structures and the model of the water, whose errors aren't in that spread."}, {"model": "with no outer waters", "equation": "[VO(OH)(H₂O)₄]⁺ + H⁺ + e⁻ ⇌ [V(OH)₂(H₂O)₄]⁺", "known_error": "Against 76 potentials that were measured, or follow from measured constants, ωB97M-V's values with no outer waters were 0.47 V off on average (83% of their mean size), with a mean error of +0.43. The other methods' average misses were: PBE0-D3(BJ) 0.36, r²SCAN-D4 0.27, LC-ωPBE-D3(BJ) 0.44, CCSD(T) 0.29 (on 12). Between like-charged cases that differ only in the ion or the ligand, the 104 changes were off by 29% of their measured mean size, and 99% of the 83 of 0.2 V or more had the right sign. Within one oxidation state, the 46 changes were off by 18% of their measured mean size, and 100% of the 35 of 0.2 V or more had the right sign. The check of ωB97M-V, whose marks were 0.3 V, 50% and 85%, was missed. For the 6 with this case's charges, the mean error was +0.26, with a standard deviation of 0.21. For the 3 with this ion, the mean error was +0.51. For the 47 with only water's ligands, the mean error was +0.43, with a standard deviation of 0.37.", "standard potential against the hydrogen electrode, in V": {"ωB97M-V": 0.61, "PBE0-D3(BJ)": 0.52, "r²SCAN-D4": 0.08, "LC-ωPBE-D3(BJ)": 0.59}, "agreement": "The 4 methods agree in sign, and span 0.53, or 87% of ωB97M-V's value. They share the structures and the model of the water, whose errors aren't in that spread.", "in_another_continuum": {"ωB97M-V in C-PCM": 0.66}}], "change_per_unit_of_pH_V": -0.059, "free_energy's_parts_kJ_per_mol, with H₂ as the reductant": {"ωB97M-V energy in a vacuum": -126.2, "ωB97M-V SMD solvation": 43.4, "B3LYP-D4 nuclear motion, with spin and symmetry": 23.6, "total with no outer waters": -59.2, "ωB97M-V change to the model with outer waters": -2.8, "total with 12 outer waters": -62.0}, "species": [{"species": "[VO(OH)(H₂O)₄]⁺", "spin": "doublet", "spins_tried": ["doublet"], "ωB97M-V_⟨S²⟩": 0.764, "coordination_number": 6, "shape": "distorted octahedral", "opposite_each_other": ["H₂O and H₂O", "H₂O and O", "H₂O and OH"], "bonds_to_the_centre": [{"donor": "O", "B3LYP-D4_lengths_Å": [1.595], "ωB97M-V_bond_orders": [2.03]}, {"donor": "OH", "B3LYP-D4_lengths_Å": [1.867], "ωB97M-V_bond_orders": [0.71]}, {"donor": "H₂O", "B3LYP-D4_lengths_Å": [2.069, 2.071, 2.141, 2.345], "ωB97M-V_bond_orders": [0.32, 0.32, 0.26, 0.14]}], "ωB97M-V_charges_e": {"V": 1.43, "H₂O, on average": 0.16, "OH": -0.52, "O": -0.56}, "ωB97M-V_spin_on_the_centre": 1.12, "most_positive_proton": {"on": "O", "ωB97M-V_charge_e": 0.444, "B3LYP-D4_bond_length_Å": 0.972}, "ωB97M-V_levels_eV": {"highest filled": -9.969, "lowest empty": 0.413}, "ωB97M-V_dipole_D": 13.17, "ωB97M-V_SMD_solvation_energy_kJ_per_mol": -404.9, "B3LYP-D4_zero_point_energy_kJ_per_mol": 304.3, "symmetry_number": 1, "searched": {"relaxations by the learned potential": 396, "constitutions ranked by DFT": 20, "forms that DFT began to relax": 12}, "other_forms": [{"form": "[VO(OH)(H₂O)₃]⁺", "spin": "doublet", "shape": "trigonal bipyramidal", "donors": {"OH": 1, "H₂O": 3, "O": 1}, "free_energy_above_it_with_no_outer_waters_kJ_per_mol": {"ωB97M-V": -0.2, "PBE0-D3(BJ)": -4.4, "r²SCAN-D4": 0.8, "LC-ωPBE-D3(BJ)": -4.4}}], "B3LYP-D4_harmonic_wavenumbers_cm⁻¹": "44 112 126 141 147 159 170 182 193 205 209 241 244 279 308 341 373 388 401 435 446 455 535 584 625 670 692 822 1011 1551 1581 1586 1596 3732 3735 3743 3756 3783 3806 3810 3822 3830", "B3LYP-D4_atoms_Å": "V 0.000 0.000 0.000; O 1.085 -1.622 -0.694; O -1.191 1.201 1.192; O 1.680 0.479 1.237; O -0.102 -1.381 1.892; O -1.513 -0.888 -0.638; O 0.427 1.083 -1.089; H 1.872 -1.896 -0.193; H 0.585 -2.431 -0.896; H -2.067 0.860 1.439; H -0.793 1.557 2.005; H 1.934 1.414 1.292; H 1.634 0.145 2.149; H -0.254 -2.313 1.667; H -0.823 -1.148 2.499; H -2.357 -0.414 -0.577", "its_clusters_with_outer_waters": [{"hydrogen_bonds_given_to_the_outer_waters": 8, "hydrogen_bonds_taken_from_them": 4, "ωB97M-V_charge_on_them_e": 0.36, "B3LYP-D4_bonds_to_the_centre_Å": {"O": [1.59], "OH": [1.968], "H₂O": [2.031, 2.066, 2.082, 2.333]}, "ωB97M-V_chemical_potential_less_that_with_no_outer_waters_kJ_per_mol": -33.2}, {"hydrogen_bonds_given_to_the_outer_waters": 9, "hydrogen_bonds_taken_from_them": 3, "ωB97M-V_charge_on_them_e": 0.33, "B3LYP-D4_bonds_to_the_centre_Å": {"O": [1.591], "OH": [1.944], "H₂O": [2.056, 2.061, 2.093, 2.336]}, "ωB97M-V_chemical_potential_less_that_with_no_outer_waters_kJ_per_mol": -20.9}, {"hydrogen_bonds_given_to_the_outer_waters": 8, "hydrogen_bonds_taken_from_them": 4, "ωB97M-V_charge_on_them_e": 0.36, "B3LYP-D4_bonds_to_the_centre_Å": {"O": [1.601], "OH": [1.948], "H₂O": [2.049, 2.069, 2.118, 2.219]}, "ωB97M-V_chemical_potential_less_that_with_no_outer_waters_kJ_per_mol": -30.6}], "the_first_cluster's_B3LYP-D4_atoms_Å": "V 0.000 0.000 0.000; O 1.504 -1.316 -0.522; O -1.372 1.066 1.052; O 1.401 1.221 0.938; O 0.250 -1.183 1.995; O -1.325 -1.407 -0.371; O -0.015 0.831 -1.356; H 2.332 -1.351 0.053; H 1.188 -2.242 -0.663; H -2.343 0.846 0.981; H -1.186 1.248 2.016; H 2.093 1.643 0.348; H 1.873 0.880 1.734; H 0.482 -2.139 1.893; H -0.509 -1.173 2.623; H -1.913 -1.150 -1.097; O -3.978 0.475 0.916; H -3.897 -0.478 1.162; H -4.467 0.888 1.644; O -1.909 -1.235 3.722; H -2.464 -1.622 2.997; H -1.831 -1.918 4.404; O -1.053 1.397 3.681; H -0.117 1.402 3.935; H -1.365 0.485 3.874; O -3.126 -2.052 1.462; H -2.412 -1.894 0.771; H -3.524 -2.912 1.264; O 0.058 -3.593 -0.784; H -0.108 -4.091 -1.598; H -0.625 -2.860 -0.727; O 2.766 -0.680 -2.963; H 2.224 -0.929 -2.183; H 2.919 -1.512 -3.437; O 3.283 2.331 -0.549; H 3.865 1.569 -0.813; H 2.933 2.684 -1.382; O 3.713 -1.402 0.919; H 3.476 -0.946 1.755; H 3.809 -2.359 1.157; O 2.498 -0.106 3.043; H 2.579 0.145 3.975; H 1.644 -0.592 2.942; O 4.755 0.128 -1.176; H 4.172 -0.189 -1.904; H 4.507 -0.442 -0.415; O 0.919 -3.843 1.742; H 0.564 -3.972 0.828; H 0.420 -4.447 2.312; O 3.654 -4.057 1.511; H 4.053 -4.312 2.357; H 2.679 -4.077 1.667"}, {"species": "[V(OH)₂(H₂O)₄]⁺", "spin": "triplet", "spins_tried": ["triplet"], "ωB97M-V_⟨S²⟩": 2.009, "coordination_number": 6, "shape": "octahedral", "opposite_each_other": ["H₂O and H₂O", "H₂O and OH", "H₂O and OH"], "bonds_to_the_centre": [{"donor": "OH", "B3LYP-D4_lengths_Å": [1.863, 1.864], "ωB97M-V_bond_orders": [0.78, 0.77]}, {"donor": "H₂O", "B3LYP-D4_lengths_Å": [2.121, 2.125, 2.174, 2.183], "ωB97M-V_bond_orders": [0.28, 0.28, 0.23, 0.23]}], "ωB97M-V_charges_e": {"V": 1.43, "OH, on average": -0.52, "H₂O, on average": 0.15}, "ωB97M-V_spin_on_the_centre": 2.0, "most_positive_proton": {"on": "O", "ωB97M-V_charge_e": 0.439, "B3LYP-D4_bond_length_Å": 0.971}, "ωB97M-V_levels_eV": {"highest filled": -9.166, "lowest empty": 0.456}, "ωB97M-V_dipole_D": 8.99, "ωB97M-V_SMD_solvation_energy_kJ_per_mol": -361.5, "B3LYP-D4_zero_point_energy_kJ_per_mol": 327.9, "symmetry_number": 2, "searched": {"relaxations by the learned potential": 396, "constitutions ranked by DFT": 16, "forms that DFT began to relax": 12}, "other_forms": [{"form": "[V(OH)₂(H₂O)₃]⁺", "spin": "triplet", "shape": "trigonal bipyramidal", "donors": {"OH": 2, "H₂O": 3}, "free_energy_above_it_with_no_outer_waters_kJ_per_mol": {"ωB97M-V": 5.2, "PBE0-D3(BJ)": -0.3, "r²SCAN-D4": 5.0, "LC-ωPBE-D3(BJ)": 0.6}}], "B3LYP-D4_harmonic_wavenumbers_cm⁻¹": "100i 85 105 114 130 132 141 152 176 179 196 215 219 290 315 322 351 362 377 410 422 432 438 554 578 595 605 625 627 707 723 1570 1582 1586 1593 3743 3745 3747 3750 3776 3778 3816 3818 3820 3824", "B3LYP-D4_atoms_Å": "V 0.000 0.000 0.000; O 0.125 -1.664 0.830; O 1.679 0.746 1.164; O 0.090 2.134 -0.451; O -1.359 0.571 1.525; O 1.456 -0.503 -1.463; O -1.301 -0.177 -1.323; H -2.204 0.061 -1.058; H -1.833 -0.156 1.962; H 0.788 -2.264 0.455; H 1.466 1.389 1.860; H 2.312 -0.045 -1.410; H 0.969 2.537 -0.537; H -0.392 2.380 -1.258; H 2.191 0.048 1.603; H 1.169 -0.415 -2.387; H -2.039 1.222 1.284", "its_clusters_with_outer_waters": [{"hydrogen_bonds_given_to_the_outer_waters": 9, "hydrogen_bonds_taken_from_them": 4, "ωB97M-V_charge_on_them_e": 0.34, "B3LYP-D4_bonds_to_the_centre_Å": {"OH": [1.895, 1.898], "H₂O": [2.082, 2.11, 2.131, 2.176]}, "ωB97M-V_chemical_potential_less_that_with_no_outer_waters_kJ_per_mol": -32.5}, {"hydrogen_bonds_given_to_the_outer_waters": 8, "hydrogen_bonds_taken_from_them": 3, "ωB97M-V_charge_on_them_e": 0.34, "B3LYP-D4_bonds_to_the_centre_Å": {"OH": [1.892, 1.899], "H₂O": [2.088, 2.105, 2.11, 2.195]}, "ωB97M-V_chemical_potential_less_that_with_no_outer_waters_kJ_per_mol": -29.9}, {"hydrogen_bonds_given_to_the_outer_waters": 9, "hydrogen_bonds_taken_from_them": 6, "ωB97M-V_charge_on_them_e": 0.25, "B3LYP-D4_bonds_to_the_centre_Å": {"OH": [1.89, 1.911], "H₂O": [2.103, 2.118, 2.126, 2.167]}, "ωB97M-V_chemical_potential_less_that_with_no_outer_waters_kJ_per_mol": -30.7}], "the_first_cluster's_B3LYP-D4_atoms_Å": "V 0.000 0.000 0.000; O -0.207 -1.624 0.961; O 1.245 0.769 1.481; O 0.401 1.990 -0.782; O -1.726 0.742 0.961; O 1.769 -0.665 -0.984; O -1.008 -0.345 -1.567; H -1.935 -0.067 -1.509; H -1.784 0.582 1.945; H 0.471 -2.292 0.762; H 0.906 1.390 2.172; H 2.601 -0.221 -0.677; H 1.310 2.334 -0.557; H 0.352 2.031 -1.777; H 1.934 0.165 1.863; H 1.771 -0.587 -1.975; H -1.794 1.720 0.881; O 3.157 -0.974 2.258; H 2.902 -1.192 3.189; H 2.933 -1.771 1.725; O -0.357 -1.784 3.587; H -0.864 -2.580 3.808; H -0.314 -1.753 2.580; O 2.376 -2.958 0.455; H 2.276 -2.308 -0.274; H 2.920 -3.678 0.104; O -1.767 0.563 3.645; H -1.100 1.279 3.703; H -1.261 -0.276 3.765; O 0.408 2.019 -3.473; H 0.950 2.739 -3.829; H 0.914 1.193 -3.661; O 2.855 2.929 -0.196; H 3.386 2.103 -0.108; H 3.255 3.411 -0.936; O -1.226 3.449 0.838; H -0.631 3.149 0.111; H -1.682 4.243 0.522; O 4.043 0.456 0.056; H 3.980 0.031 0.938; H 4.909 0.211 -0.304; O 0.084 2.603 3.113; H 0.600 3.258 3.606; H -0.373 3.096 2.392; O 1.646 -0.434 -3.670; H 0.900 -1.073 -3.828; H 2.379 -0.708 -4.241; O 2.130 -1.609 4.708; H 2.111 -0.871 5.337; H 1.204 -1.677 4.362; O -0.595 -1.897 -3.663; H -0.492 -2.812 -3.360; H -0.807 -1.366 -2.838"}], "run_times": ["a search by a learned potential (OrbMol-v2, with a cheap continuum), with single points by B3LYP-D4 in C-PCM water in PySCF, 3 runs (3 to 20 atoms): 18 to 210 s each on 8 vCPUs (AMD EPYC).", "relaxation of the likeliest forms by B3LYP-D4 in C-PCM water, in PySCF, 5 runs (16 to 17 atoms): 147 to 680 s each on 8 vCPUs (AMD EPYC, Intel Xeon).", "a search by a learned potential (OrbMol-v2, with a cheap continuum), with single points and forces by B3LYP-D4 in C-PCM water in PySCF, 4 runs (16 to 20 atoms): 188 to 306 s each on 8 vCPUs (AMD EPYC, Intel Xeon).", "relaxation of the likeliest forms by B3LYP-D4 in C-PCM water, in PySCF (3 atoms): 17 s on 4 vCPUs (AMD EPYC).", "vibrations by B3LYP-D4 in C-PCM water, in PySCF, 2 runs (2 to 3 atoms): 5 to 7 s each on 4 vCPUs (AMD EPYC).", "def2-TZVPD single points in PySCF, in four functionals in SMD water, and in ωB97M-V also in C-PCM and a vacuum, 9 runs (2 to 17 atoms): 5 to 480 s each on 4 vCPUs (AMD EPYC, Intel Xeon).", "vibrations by B3LYP-D4 in C-PCM water, in PySCF, 4 runs (13 to 17 atoms): 162 to 270 s each on 16 vCPUs (AMD EPYC, Intel Xeon).", "a search of outer waters by a learned potential (OrbMol-v2, with a cheap continuum), 6 runs (52 to 53 atoms): 564 to 1,001 s each on 32 vCPUs (AMD EPYC, Intel Xeon).", "relaxation with outer waters by B3LYP-D4 in C-PCM water, in PySCF, 6 runs (52 to 53 atoms): 818 to 1,266 s each on 16 vCPUs (AMD EPYC, Intel Xeon).", "vibrations with outer waters by B3LYP-D4 in C-PCM water, in PySCF, 18 runs (52 to 53 atoms): 1,354 to 1,863 s each on 32 vCPUs (AMD EPYC, Intel Xeon).", "def2-TZVPD single points in PySCF, in three functionals in SMD water, 6 runs (52 to 53 atoms): 1,165 to 1,802 s each on 16 vCPUs (AMD EPYC, Intel Xeon).", "relaxation by B3LYP-D4 in C-PCM water, in PySCF (2 atoms): 17 s on 4 vCPUs (AMD EPYC)."]}